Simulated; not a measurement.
{"formula": "Ag2S", "space_group": "Cmcm", "property": "quasiparticle band gap", "method": {"name": "G₀W₀ from r²SCAN with the DFT code's correction for the incomplete basis, without phonons or spin–orbit coupling, but for the values that name the coupling", "program": "The DFT code, with the basis correction from", "known_error": "In our tests on 29 compounds of Ag, G₀W₀ from r²SCAN with the basis correction and the self-energy's diagonal alone missed 16 measured band gaps by 0.2 eV on average (by 7% in the median) and by 0.4 at worst, and was too wide in 4 and too narrow in 12. It lay from 0.27 eV below to 0.70 eV above the 13 measured optical gaps, which excitons can lower, and differed from them by 9% in the median. Spin–orbit coupling was included in those tests."}, "notes": ["For the gap with spin–orbit coupling, each band edge is moved as the coupling moves it in r²SCAN.", "Coordinates of k are in the reciprocal axes of the conventional cell."], "caution": "The crystal's structure or ground state is in some doubt; see the notes after the results.", "structure": {"cell": {"a": 4.759, "b": 6.964, "c": 7.379}, "sites": [["Ag", "4a", 0, 0, 0], ["Ag", "4c", 0, 0.3872, 0.25], ["S", "4c", 0, 0.7751, 0.25]], "relaxed_in": "r²SCAN", "starting_structure": "a measured one from the Crystallography Open Database"}, "values": {"band_gap_eV": 2.23, "gap_type": "indirect", "valence_top_at": "zone-boundary point k = (0.5, 0.5, 0)", "conduction_bottom_at": "near k = (0, 0.09, 0)", "least_direct_gap_eV": 2.35, "least_direct_gap_at": "near k = (0, 0.09, 0)", "numerical_error_eV": 0.25, "quasiparticle_weight_at_valence_top": 0.76, "quasiparticle_weight_at_conduction_bottom": null, "gap_between_the_same_states_in_r²SCAN_eV": null, "gap_between_the_same_states_with_bare_exchange_eV": null, "band_gap_with_spin_orbit_eV": 2.21, "least_direct_gap_with_spin_orbit_eV": 2.35}, "measured": ["Measured on Ag2S (P21/c): band gap 1.14 eV.", "Measured on Ag2S (low-temperature monoclinic, P21/c): band gap 1.0 eV (298 K).", "Measured on Ag2S (α): band gap 0.9 eV (bulk, approximate).", "Measured on Ag2S (α, P21/c): band gap 0.9 eV (bulk, approximate value)."], "ground_state": {"method": "r²SCAN", "program": "dft", "energy_above_hull_meV_per_atom": 0, "band_gap_eV": 1.5, "magnetic_order": "none"}, "notes_on_the_results": {"notes": ["On 144 k-points, with the screening and the empty bands cut off at 100 eV, G₀W₀'s gap is an unconverged 1.78 eV at the final edges' k-points. Extrapolating the mesh, from 64 and 144 points, changes that by +0.01 eV. The DFT code's own correction for the incomplete basis, taken from two further runs on that finer mesh, one without it and one with it and with the program's own choice of bands and screening cutoff, changes it by +0.44 eV. An edge lies between the mesh's points, where the correction is interpolated. The numerical error is about ±0.25 eV, mostly from the basis. The basis's share of that error isn't measured for this crystal, but is taken as 40% of the correction, and at least 0.25 eV.", "The correction brings another state to the conduction bottom, which lies between the mesh's points, so its weight Z and the gaps between the same states aren't given.", "The compact d levels of Ag converge very slowly with the basis in GW, so where they form a band edge, the gap rests on the DFT code's correction for that basis, and may be off by a few tenths of an eV.", "Spin–orbit coupling changes r²SCAN's gap by under 0.02 eV.", "As is usual, this G₀W₀ takes only the self-energy's diagonal, and linearises the quasiparticle equation. The weights Z are from the runs without the basis correction.", "The DFT code gives the quasiparticle levels and their correction for the basis, and our own scripts extrapolate them in k-points and interpolate them onto a denser mesh of k-points.", "The remaining notes are on the crystal's structure and ground state.", "Its volume ends 8% larger than in the measured structure from which it began, which is beyond the usual error.", "The crystal's relaxation began in space group P2_1/c with 12 atoms in the primitive cell, and ended within 0.03 Å of the higher symmetry of space group Cmcm.", "Only estimates put some other structures of this formula higher, so one may still be lower. They rest partly on a stored DFT result in the DFT code's r²SCAN+rVV10, shifted by a fit to the scale of the DFT code's r²SCAN, and partly on a structure that a learned potential relaxed, and DFT didn't."]}, "run_times": {"this_property": ["G₀W₀@r²SCAN quasiparticle energies with their ground state (6 atoms, 64 k-points, 322 bands, 100 eV screening cutoff): 30 s on 4 vCPUs (AMD EPYC).", "G₀W₀@r²SCAN quasiparticle energies with their ground state (6 atoms, 144 k-points, 322 bands, 100 eV screening cutoff): 28 s on 16 vCPUs (AMD EPYC).", "r²SCAN single point with band energies, 2 runs (6 atoms, 96 k-points): 6 s (bands at 2 k-points) and 7 s (bands at 47 k-points) on 4 vCPUs (AMD EPYC).", "G₀W₀@r²SCAN quasiparticle energies without the basis correction, with their ground state (6 atoms, 144 k-points, 322 bands, 100 eV screening cutoff): 5.2 min on 4 vCPUs (Intel Xeon).", "G₀W₀@r²SCAN quasiparticle energies with the basis correction, with their ground state (6 atoms, 144 k-points, 219 bands, 100 eV screening cutoff): 6.5 min on 4 vCPUs (Intel Xeon).", "r²SCAN+SOC single point with band energies (6 atoms, 96 k-points, with a search for the band edges over many further k-points): 8 s on 16 vCPUs (AMD EPYC).", "Together these used 59 vCPU-minutes."]}}